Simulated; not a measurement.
{"formula": "K2BaCdBi2", "space_group": "Pmc2_1", "property": "orbital make-up of the electronic states", "method": {"name": "r²SCAN+rVV10, with Löwdin's projections of the states", "program": "our DFT code", "known_error": "In our tests on 61 crystals, our DFT code and VASP agreed within 0.05 eV on a centre and 1 point on a share nine times in ten, but another choice of orbitals often changes a share by 10 to 60% of itself, and typically moves a centre by 0.1 eV, or by 0.3 for an early metal's d and 0.7 for a metal's p."}, "notes": ["Our DFT code projects the states on free atoms' orbitals, made orthogonal by Löwdin's method, and our own script averages over energy, so counts and shares are approximate.", "A shell's centre is the mean energy of the middle 80% of its filled states, over all its element's atoms, and its marks are the means around their 10% and 90% points. Its count includes its share of the bonds, so a formally empty shell has one too.", "In our tests against measurement (in arXiv:1505.05245 and arXiv:2007.11150), r²SCAN put the d states of Zn and Cd 1.6 to 3.2 eV too high.", "Energies are from the valence-band top, and states are counted down to −17 eV. A shell may have gaps between its marks, so its centre is a mean and needn't be a level. Weight in a distant band can pull a mark far out, and the centre too.", "The shares of the highest filled and the lowest empty state are means over any states that are degenerate with them. Those within 0.3 eV can differ, since a flatter band nearby can outweigh that state.", "The empty d shell of Ba is projected on for the shares, and not for the counts.", "The d shell of Ba is wide enough to take in part of the neighbours' states, so its weight in the filled states can be too high.", "These states are calculated without spin–orbit coupling, which would split Ba 5p and Bi 6p, and could mix or swap the make-up of the band edges.", "The remaining notes are on the crystal's structure and ground state.", "Without spin–orbit coupling, the gap in r²SCAN+rVV10 of a compound of Pb, Bi or Po can be far wider than the real one, as it is in PbTe and Bi₂Te₃."], "caution": "Some of these results are doubtful; see the notes after them.", "values": {"filled_shells": {"K 3p": {"electrons_per_atom": 6.0, "centre_eV": -15.1, "lower_mark_eV": -15.4, "upper_mark_eV": -14.8}, "Ba 5p": {"electrons_per_atom": 6.0, "centre_eV": -13.57, "lower_mark_eV": -13.7, "upper_mark_eV": -13.2}, "Cd 4d": {"electrons_per_atom": 10.0, "centre_eV": -8.69, "lower_mark_eV": -8.9, "upper_mark_eV": -8.5}, "Bi 6s": {"electrons_per_atom": 1.8, "centre_eV": -10.03, "lower_mark_eV": -10.3, "upper_mark_eV": -8.4}, "Bi 6p": {"electrons_per_atom": 4.7, "centre_eV": -1.25, "lower_mark_eV": -3.0, "upper_mark_eV": -0.5}}, "shares_within_0.3_eV_of_the_valence_band_top_percent": {"Bi 6p": 86, "Ba 5d": 8, "Cd 4d": 1, "the rest": 5}, "shares_within_0.3_eV_of_the_conduction_band_bottom_percent": {"Bi 6p": 35, "Bi 6s": 13, "Ba 5d": 6, "the rest": 46}, "shares_of_the_highest_filled_state_percent": {"Bi 6p": 91, "Ba 5d": 4, "Cd 4d": 1, "the rest": 4}, "shares_of_the_lowest_empty_state_percent": {"Bi 6p": 31, "Bi 6s": 15, "Ba 5d": 3, "the rest": 51}}, "structure": {"cell": {"a": 5.136, "b": 10.003, "c": 8.625}, "sites": [["K", "2a", 0, 0.1612, 0], ["K", "2b", 0.5, 0.0758, 0.325], ["Ba", "2a", 0, 0.4519, 0.3477], ["Cd", "2b", 0.5, 0.3231, 0.6936], ["Bi", "2a", 0, 0.1781, 0.6046], ["Bi", "2b", 0.5, 0.3845, 0.0604]], "relaxed_in": "r²SCAN+rVV10", "starting_structure": "a calculated one, made by putting other elements into a structure from the Materials Project or the Crystallography Open Database and relaxing it with the learned potential PET-OMat"}, "ground_state": {"method": "r²SCAN+rVV10", "program": "our DFT code", "energy_above_hull_meV_per_atom": 0, "magnetic_order": "none"}, "notes_on_the_results": {"notes": ["The highest energy at which K 3p holds most of the states is −14.78 eV, and the next band begins 1.00 eV above that. The highest energy at which Ba 5p holds most of the states is −13.38 eV, and the next band begins 2.95 eV above that.", "At the conduction-band bottom the band is so light that few k-points lie near it, so the shares within 0.3 eV of it may be off by 10 points.", "The rest of the states lies in shells that aren't named, such as most elements' outer s, or in no orbital, as between the atoms. At the conduction-band bottom it is so large that the named shells are a poor description. Most metals' empty p shells aren't projected on, so their neighbours' counts and shares take in part of that weight."]}, "run_times": {"this_property": ["Our DFT code, r²SCAN+rVV10 single point with density of states, 2 runs (12 atoms, 112 k-points, 462-point k-mesh for the density of states): 42 s to 2.0 min each on 16 vCPUs.", "Of these, the runs added for the analysis of the shells (methods run: r²SCAN+rVV10) used 32 vCPU-minutes.", "Of these, the runs added for the analysis of the band edges (methods run: r²SCAN+rVV10) used 11 vCPU-minutes.", "A calculation may also rest on runs that weren't added for it."]}}